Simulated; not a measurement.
{"material": "Ga(010) on BeO(11−20) (wurtzite structure)", "family": "metal films on oxides and halides", "design": {"metal": "Ga(010)", "substrate": "BeO(11-20)"}, "interface": "Ga(010) on BeO(11−20) (wurtzite structure)", "metal_structure": "α-gallium", "model": "A clean film on a clean face, at 0 K. It is strained to a common cell with at least six of its atoms to a layer, and never to a smaller one or a multiple of that, even where the two lattices match, so it usually meets the face at many different sites. The work of adhesion is the work to part them, or twice the metal's surface energy if that is less. The contact angle follows from it by the Young–Dupré equation.", "method": "r²SCAN+rVV10 with PAW at 450 eV, in the DFT code. The learned potential PET-MAD searched for the face's reconstruction and the film's placing, and DFT relaxed the lowest that it found, with the ceramic's lower half held and the film's outer layers rigid. There is no dipole correction. Each material's crystal and surface energy, and an insulator's band edges, were calculated once beforehand, and aren't among this design's timed runs.", "check_against_measurements": {"summary": "The work of adhesion was compared with published wetting, mostly read at second hand (Harding 1970, Ogino 1973, Li 1992, Gladkikh 2015, and others). Nearly all is of liquid drops, whose works were divided by 0.78, the median ratio of the liquids' measured tensions to the calculated surface energies. On 46 pairs, changes were 0.73 J/m² off, against 0.84 for predicting none, but changes of substrate alone were no better than predicting none, and Fe, Co and Ni on silica came out about 1 J/m² too low. So the least change is supported only for a change of metal. A single contact angle, fitted to all pairs, does better, at 0.60. Pairs that reacted in the laboratory were left out, though some are allowed here, such as Ti on MgO. The angle was not scored, and the height and the barrier are unchecked. Three pairs that were found later, on Y₂O₃ and BaTiO₃, were missed by 0.4 to 0.6 J/m², and leave those figures nearly as they are. Only 16 of the listed crystals were compared, so the rest are unchecked, as are films of Sb, Bi and compounds.", "properties": {"work of adhesion": {"bar": "missed, with an error in a change of 0.73 J/m² where at most 0.45 was allowed, and 73% of signs right where 80% were needed", "least_change_taken_as_resolved": "0.8 J/m²"}}, "failed": {"a work of adhesion's change between two substrates": "an error in a change of 0.68 J/m², against a bar of 0.45 and 0.60 for predicting no change"}}, "caution": "Some of these results are doubtful; see the notes after them.", "work_of_adhesion_J_per_m2": 0.36, "work_to_part_J_per_m2": 0.36, "work_to_part_before_sides_relax_J_per_m2": 0.52, "work_to_part_by_PET_MAD_J_per_m2": 0.29, "given_back_as_sides_relax_J_per_m2": {"film": 0.06, "ceramic": 0.1}, "contact_angle_degrees": 137, "metal_surface_energy_J_per_m2": 1.32, "ceramic_surface_energy_mean_of_both_faces_J_per_m2": 1.84, "first_layer_above_highest_ceramic_atom_angstrom": 2.72, "first_layer_to_nearest_ceramic_atom": {"Ga–Be": {"least_angstrom": 2.67, "mean_angstrom": 3.25, "film_atoms": 10, "film_atoms_near_the_least": 5, "near_means_within_angstrom": 0.35}, "Ga–O": {"least_angstrom": 2.11, "mean_angstrom": 3.06, "film_atoms": 10, "film_atoms_near_the_least": 3, "near_means_within_angstrom": 0.35}}, "in_the_top_angstrom_of_a_cell_of_the_bare_face": "2 O and 2 Be", "area_angstrom2": 101.5, "film_principal_strains": [0.0389, -0.0246], "angle_as_laid_between_film_shortest_in_plane_bond_and_face_shortest_repeat_degrees": 3.7, "k_mesh": [3, 3, 1], "electron_barrier_with_HSE06_edges_eV": 4.8, "ceramic_HSE06_gap_on_its_mesh_eV": 9.63, "barrier_range_over_the_middle_atoms_eV": 0.38, "barrier_definition": "The bulk's HSE06 conduction edge, lined up on the electrostatic potential at the slab's middle atoms, less the slab's r²SCAN+rVV10 Fermi level. The range is the span of those atoms' line-ups. That span is between single sites of a thin, relaxed slab, and isn't the mean's error. In 173 test designs the innermost atoms alone moved the mean by at most about 0.25 eV.", "bulk_HSE06_and_r2SCAN_edges_seconds_on_16_CPUs": 11, "crystals": ["Ga is indexed in Cmce, with a = 4.461 Å, b = 7.564 Å, c = 4.491 Å, as DFT relaxed it."], "structure_relaxed_by_PET_MAD": {"cell_angstrom": [[-4.653, -8.725, 0.0], [9.307, -4.362, 0.0], [0.0, 0.0, 30.809]], "elements": ["Be", "Be", "Be", "Be", "Be", "O", "O", "O", "O", "O", "Be", "Be", "Be", "Be", "Be", "O", "O", "O", "O", "O", "Be", "Be", "Be", "Be", "Be", "Be", "Be", "Be", "Be", "Be", "O", "O", "O", "O", "O", "O", "O", "O", "O", "O", "Be", "Be", "Be", "Be", "Be", "O", "O", "O", "O", "O", "Be", "Be", "Be", "Be", "Be", "O", "O", "O", "O", "O", "Be", "Be", "Be", "Be", "Be", "Be", "Be", "Be", "Be", "Be", "O", "O", "O", "O", "O", "O", "O", "O", "O", "O", "Be", "Be", "Be", "Be", "Be", "Be", "Be", "Be", "Be", "Be", "O", "O", "O", "O", "O", "O", "O", "O", "O", "O", "Be", "Be", "Be", "Be", "Be", "O", "O", "O", "O", "O", "Be", "Be", "Be", "Be", "Be", "O", "O", "O", "O", "O", "Be", "Be", "Be", "Be", "Be", "Be", "Be", "Be", "Be", "Be", "O", "O", "O", "O", "O", "O", "O", "O", "O", "O", "Ga", "Ga", "Ga", "Ga", "Ga", "Ga", "Ga", "Ga", "Ga", "Ga", "Ga", "Ga", "Ga", "Ga", "Ga", "Ga", "Ga", "Ga", "Ga", "Ga", "Ga", "Ga", "Ga", "Ga", "Ga", "Ga", "Ga", "Ga", "Ga", "Ga", "Ga", "Ga", "Ga", "Ga", "Ga", "Ga", "Ga", "Ga", "Ga", "Ga", "Ga", "Ga", "Ga", "Ga", "Ga", "Ga", "Ga", "Ga", "Ga", "Ga", "Ga", "Ga", "Ga", "Ga", "Ga", "Ga", "Ga", "Ga", "Ga", "Ga"], "positions_angstrom": [[2.936, -6.655, 5.68], [-1.718, -6.655, 5.68], [2.936, -2.292, 5.68], [7.589, -6.655, 5.68], [2.936, -11.017, 5.68], [3.082, -8.158, 5.5], [-1.571, -8.158, 5.5], [3.082, -3.795, 5.5], [-1.571, -3.795, 5.5], [7.736, -3.795, 5.5], [1.72, -4.474, 5.682], [6.373, -8.836, 5.682], [-2.934, -8.836, 5.682], [6.373, -4.474, 5.682], [1.72, -8.836, 5.682], [1.572, -5.976, 5.502], [-3.082, -5.976, 5.502], [1.572, -1.614, 5.502], [6.225, -5.976, 5.502], [1.572, -10.339, 5.502], [3.894, -4.362, 6.768], [-0.76, -4.362, 6.768], [-0.76, -8.725, 6.768], [8.547, -4.362, 6.768], [3.894, -8.725, 6.768], [0.76, -6.544, 6.768], [5.414, -10.906, 6.768], [0.76, -2.181, 6.768], [5.414, -6.544, 6.768], [0.76, -10.906, 6.768], [3.874, -6.011, 6.8], [-0.779, -6.011, 6.8], [-0.779, -10.373, 6.8], [-0.779, -1.648, 6.8], [3.874, -10.373, 6.8], [0.78, -8.192, 6.801], [-3.874, -8.192, 6.801], [0.78, -3.83, 6.801], [5.433, -8.192, 6.801], [5.433, -3.83, 6.801], [3.099, -6.552, 8.177], [-1.554, -6.552, 8.177], [3.099, -2.189, 8.177], [7.752, -6.552, 8.177], [3.099, -10.914, 8.177], [3.109, -8.197, 8.163], [-1.545, -8.197, 8.163], [3.109, -3.835, 8.163], [-1.545, -3.835, 8.163], [7.762, -3.835, 8.163], [1.555, -4.371, 8.178], [6.209, -8.733, 8.178], [-3.098, -8.733, 8.178], [6.209, -4.371, 8.178], [1.555, -8.733, 8.178], [1.545, -6.016, 8.164], [-3.108, -6.016, 8.164], [1.545, -1.654, 8.164], [6.199, -6.016, 8.164], [1.545, -10.379, 8.164], [3.878, -4.368, 9.509], [-0.776, -4.368, 9.509], [-0.776, -8.73, 9.509], [8.531, -4.368, 9.509], [3.878, -8.73, 9.509], [0.776, -6.549, 9.509], [5.429, -10.911, 9.509], [0.776, -2.186, 9.509], [5.429, -6.549, 9.509], [0.776, -10.911, 9.509], [3.878, -6.015, 9.509], [-0.776, -6.015, 9.509], [-0.776, -10.378, 9.509], [-0.776, -1.653, 9.509], [3.878, -10.378, 9.509], [0.776, -8.196, 9.509], [-3.878, -8.196, 9.509], [0.776, -3.834, 9.509], [5.429, -8.196, 9.509], [5.429, -3.834, 9.509], [1.546, -4.374, 10.826], [6.211, -8.738, 10.823], [-3.099, -8.73, 10.824], [6.216, -4.374, 10.815], [1.551, -8.724, 10.847], [3.091, -6.557, 10.819], [-1.552, -6.553, 10.824], [3.094, -2.183, 10.821], [7.757, -6.558, 10.843], [3.102, -10.913, 10.817], [1.546, -6.014, 10.868], [-3.102, -6.016, 10.861], [1.548, -1.651, 10.869], [6.2, -6.01, 10.869], [1.546, -10.376, 10.88], [3.102, -8.191, 10.866], [-1.545, -8.198, 10.869], [3.106, -3.83, 10.884], [-1.545, -3.833, 10.866], [7.756, -3.833, 10.866], [0.756, -6.546, 12.244], [5.421, -10.906, 12.227], [0.754, -2.173, 12.24], [5.415, -6.568, 12.199], [0.76, -10.899, 12.218], [0.774, -8.193, 12.249], [-3.883, -8.19, 12.215], [0.78, -3.82, 12.226], [5.424, -8.19, 12.217], [5.424, -3.819, 12.232], [3.899, -4.374, 12.216], [-0.772, -4.363, 12.241], [-0.768, -8.709, 12.25], [8.551, -4.372, 12.23], [3.877, -8.72, 12.24], [3.882, -6.003, 12.229], [-0.777, -6.009, 12.222], [-0.771, -10.371, 12.236], [-0.782, -1.648, 12.245], [3.884, -10.363, 12.201], [1.686, -4.482, 13.32], [6.367, -8.845, 13.318], [-2.948, -8.83, 13.322], [6.378, -4.447, 13.324], [1.656, -8.753, 13.479], [2.932, -6.665, 13.328], [-1.726, -6.654, 13.32], [2.915, -2.25, 13.319], [7.684, -6.642, 13.472], [2.986, -11.008, 13.292], [1.581, -5.968, 13.516], [-3.09, -5.983, 13.511], [1.563, -1.609, 13.523], [6.23, -5.984, 13.505], [1.604, -10.337, 13.552], [3.079, -8.161, 13.523], [-1.592, -8.156, 13.522], [3.074, -3.785, 13.569], [-1.579, -3.81, 13.522], [7.733, -3.778, 13.508], [4.762, -8.311, 16.577], [0.989, -10.706, 15.546], [4.059, -3.918, 15.458], [-2.028, -7.464, 17.346], [8.221, -5.881, 16.047], [5.401, -6.126, 15.445], [0.54, -8.147, 15.952], [2.286, -2.964, 17.213], [7.198, -9.407, 16.343], [3.121, -12.003, 16.741], [2.236, -9.684, 17.689], [3.687, -5.013, 17.815], [0.143, -6.161, 17.726], [-3.915, -9.252, 17.652], [6.844, -7.279, 17.965], [2.521, -7.189, 17.575], [-0.904, -9.732, 17.62], [-0.064, -3.653, 17.57], [4.98, -10.61, 17.714], [6.176, -4.864, 17.792], [2.982, -6.811, 20.102], [-0.74, -9.429, 20.102], [0.19, -3.322, 20.102], [5.775, -10.301, 20.102], [6.705, -4.194, 20.102], [5.607, -7.693, 20.102], [1.884, -10.31, 20.102], [2.815, -4.203, 20.102], [-0.908, -6.82, 20.102], [9.33, -5.075, 20.102], [1.121, -8.12, 21.527], [2.052, -2.013, 21.527], [-1.671, -4.63, 21.527], [3.913, -11.61, 21.527], [4.844, -5.503, 21.527], [3.746, -9.001, 21.527], [4.676, -2.894, 21.527], [0.953, -5.512, 21.527], [-2.769, -8.129, 21.527], [7.468, -6.384, 21.527], [4.378, -8.556, 23.884], [0.656, -11.174, 23.884], [1.586, -5.066, 23.884], [-2.136, -7.684, 23.884], [8.101, -5.939, 23.884], [4.211, -5.948, 23.884], [0.488, -8.565, 23.884], [1.419, -2.458, 23.884], [7.003, -9.438, 23.884], [3.28, -12.055, 23.884], [2.517, -9.865, 25.309], [3.448, -3.758, 25.309], [-0.275, -6.375, 25.309], [-3.998, -8.993, 25.309], [6.24, -7.248, 25.309], [2.35, -7.256, 25.309], [-1.373, -9.874, 25.309], [-0.443, -3.766, 25.309], [5.142, -10.746, 25.309], [6.072, -4.639, 25.309]]}, "structure_relaxed_by_DFT": {"cell_angstrom": [[-4.653, -8.725, 0.0], [9.307, -4.362, 0.0], [0.0, 0.0, 30.809]], "elements": ["Be", "Be", "Be", "Be", "Be", "O", "O", "O", "O", "O", "Be", "Be", "Be", "Be", "Be", "O", "O", "O", "O", "O", "Be", "Be", "Be", "Be", "Be", "Be", "Be", "Be", "Be", "Be", "O", "O", "O", "O", "O", "O", "O", "O", "O", "O", "Be", "Be", "Be", "Be", "Be", "O", "O", "O", "O", "O", "Be", "Be", "Be", "Be", "Be", "O", "O", "O", "O", "O", "Be", "Be", "Be", "Be", "Be", "Be", "Be", "Be", "Be", "Be", "O", "O", "O", "O", "O", "O", "O", "O", "O", "O", "Be", "Be", "Be", "Be", "Be", "Be", "Be", "Be", "Be", "Be", "O", "O", "O", "O", "O", "O", "O", "O", "O", "O", "Be", "Be", "Be", "Be", "Be", "O", "O", "O", "O", "O", "Be", "Be", "Be", "Be", "Be", "O", "O", "O", "O", "O", "Be", "Be", "Be", "Be", "Be", "Be", "Be", "Be", "Be", "Be", "O", "O", "O", "O", "O", "O", "O", "O", "O", "O", "Ga", "Ga", "Ga", "Ga", "Ga", "Ga", "Ga", "Ga", "Ga", "Ga", "Ga", "Ga", "Ga", "Ga", "Ga", "Ga", "Ga", "Ga", "Ga", "Ga", "Ga", "Ga", "Ga", "Ga", "Ga", "Ga", "Ga", "Ga", "Ga", "Ga", "Ga", "Ga", "Ga", "Ga", "Ga", "Ga", "Ga", "Ga", "Ga", "Ga", "Ga", "Ga", "Ga", "Ga", "Ga", "Ga", "Ga", "Ga", "Ga", "Ga", "Ga", "Ga", "Ga", "Ga", "Ga", "Ga", "Ga", "Ga", "Ga", "Ga"], "positions_angstrom": [[2.936, -6.655, 5.68], [-1.718, -6.655, 5.68], [2.936, -2.292, 5.68], [7.589, -6.655, 5.68], [2.936, -11.017, 5.68], [3.082, -8.158, 5.5], [-1.571, -8.158, 5.5], [3.082, -3.795, 5.5], [-1.571, -3.795, 5.5], [7.736, -3.795, 5.5], [1.72, -4.474, 5.682], [6.373, -8.836, 5.682], [-2.934, -8.836, 5.682], [6.373, -4.474, 5.682], [1.72, -8.836, 5.682], [1.572, -5.976, 5.502], [-3.082, -5.976, 5.502], [1.572, -1.614, 5.502], [6.225, -5.976, 5.502], [1.572, -10.339, 5.502], [3.894, -4.362, 6.768], [-0.76, -4.362, 6.768], [-0.76, -8.725, 6.768], [8.547, -4.362, 6.768], [3.894, -8.725, 6.768], [0.76, -6.544, 6.768], [5.414, -10.906, 6.768], [0.76, -2.181, 6.768], [5.414, -6.544, 6.768], [0.76, -10.906, 6.768], [3.874, -6.011, 6.8], [-0.779, -6.011, 6.8], [-0.779, -10.373, 6.8], [-0.779, -1.648, 6.8], [3.874, -10.373, 6.8], [0.78, -8.192, 6.801], [-3.874, -8.192, 6.801], [0.78, -3.83, 6.801], [5.433, -8.192, 6.801], [5.433, -3.83, 6.801], [3.099, -6.552, 8.177], [-1.554, -6.552, 8.177], [3.099, -2.189, 8.177], [7.752, -6.552, 8.177], [3.099, -10.914, 8.177], [3.109, -8.197, 8.163], [-1.545, -8.197, 8.163], [3.109, -3.835, 8.163], [-1.545, -3.835, 8.163], [7.762, -3.835, 8.163], [1.555, -4.371, 8.178], [6.209, -8.733, 8.178], [-3.098, -8.733, 8.178], [6.209, -4.371, 8.178], [1.555, -8.733, 8.178], [1.545, -6.016, 8.164], [-3.108, -6.016, 8.164], [1.545, -1.654, 8.164], [6.199, -6.016, 8.164], [1.545, -10.379, 8.164], [3.878, -4.368, 9.509], [-0.776, -4.368, 9.509], [-0.776, -8.73, 9.509], [8.531, -4.368, 9.509], [3.878, -8.73, 9.509], [0.776, -6.549, 9.509], [5.429, -10.911, 9.509], [0.776, -2.186, 9.509], [5.429, -6.549, 9.509], [0.776, -10.911, 9.509], [3.878, -6.015, 9.509], [-0.776, -6.015, 9.509], [-0.776, -10.378, 9.509], [-0.776, -1.653, 9.509], [3.878, -10.378, 9.509], [0.776, -8.196, 9.509], [-3.878, -8.196, 9.509], [0.776, -3.834, 9.509], [5.429, -8.196, 9.509], [5.429, -3.834, 9.509], [1.545, -4.371, 10.841], [6.208, -8.735, 10.841], [-3.101, -8.729, 10.841], [6.212, -4.37, 10.834], [1.55, -8.722, 10.862], [3.093, -6.553, 10.841], [-1.551, -6.55, 10.842], [3.096, -2.18, 10.84], [7.759, -6.554, 10.86], [3.102, -10.912, 10.834], [1.544, -6.016, 10.854], [-3.105, -6.019, 10.846], [1.548, -1.654, 10.854], [6.2, -6.015, 10.849], [1.544, -10.378, 10.862], [3.103, -8.195, 10.85], [-1.546, -8.2, 10.854], [3.105, -3.834, 10.863], [-1.546, -3.837, 10.85], [7.757, -3.836, 10.848], [0.761, -6.547, 12.257], [5.419, -10.907, 12.235], [0.758, -2.174, 12.251], [5.419, -6.566, 12.202], [0.763, -10.899, 12.227], [0.772, -8.194, 12.234], [-3.884, -8.195, 12.211], [0.776, -3.826, 12.218], [5.421, -8.196, 12.208], [5.418, -3.824, 12.212], [3.89, -4.373, 12.22], [-0.777, -4.363, 12.247], [-0.767, -8.709, 12.256], [8.544, -4.374, 12.241], [3.873, -8.721, 12.249], [3.881, -6.009, 12.218], [-0.777, -6.014, 12.22], [-0.772, -10.373, 12.228], [-0.774, -1.651, 12.229], [3.878, -10.37, 12.2], [1.667, -4.472, 13.353], [6.345, -8.832, 13.36], [-2.965, -8.825, 13.358], [6.343, -4.436, 13.357], [1.641, -8.754, 13.5], [2.957, -6.654, 13.376], [-1.715, -6.644, 13.358], [2.944, -2.246, 13.363], [7.702, -6.635, 13.5], [2.989, -11.004, 13.328], [1.587, -5.967, 13.506], [-3.092, -5.983, 13.492], [1.574, -1.611, 13.512], [6.24, -5.989, 13.46], [1.599, -10.342, 13.521], [3.074, -8.162, 13.505], [-1.598, -8.155, 13.507], [3.064, -3.79, 13.532], [-1.584, -3.812, 13.496], [7.721, -3.784, 13.483], [4.843, -8.346, 16.444], [0.917, -10.707, 15.563], [4.137, -4.041, 15.434], [-1.934, -7.468, 17.408], [8.287, -5.878, 15.996], [5.515, -6.18, 15.429], [0.475, -8.146, 15.899], [2.412, -3.064, 17.244], [7.307, -9.406, 16.41], [3.137, -11.941, 16.724], [2.148, -9.722, 17.669], [3.758, -5.144, 17.807], [0.258, -6.149, 17.722], [-3.923, -9.154, 17.585], [6.993, -7.278, 18.02], [2.583, -7.297, 17.494], [-0.912, -9.765, 17.586], [0.046, -3.636, 17.463], [5.044, -10.58, 17.63], [6.253, -4.901, 17.723], [2.973, -6.822, 20.056], [-0.75, -9.44, 20.056], [0.181, -3.332, 20.056], [5.765, -10.312, 20.056], [6.696, -4.205, 20.056], [5.598, -7.704, 20.056], [1.875, -10.321, 20.056], [2.805, -4.214, 20.056], [-0.917, -6.831, 20.056], [9.32, -5.086, 20.056], [1.112, -8.131, 21.481], [2.042, -2.024, 21.481], [-1.68, -4.641, 21.481], [3.904, -11.621, 21.481], [4.834, -5.514, 21.481], [3.736, -9.012, 21.481], [4.667, -2.905, 21.481], [0.944, -5.522, 21.481], [-2.779, -8.14, 21.481], [7.459, -6.395, 21.481], [4.369, -8.567, 23.838], [0.646, -11.185, 23.838], [1.577, -5.077, 23.838], [-2.146, -7.695, 23.838], [8.092, -5.95, 23.838], [4.202, -5.959, 23.838], [0.479, -8.576, 23.838], [1.409, -2.469, 23.838], [6.994, -9.448, 23.838], [3.271, -12.066, 23.838], [2.508, -9.876, 25.263], [3.438, -3.768, 25.263], [-0.284, -6.386, 25.263], [-4.007, -9.003, 25.263], [6.23, -7.258, 25.263], [2.34, -7.267, 25.263], [-1.383, -9.885, 25.263], [-0.452, -3.777, 25.263], [5.132, -10.757, 25.263], [6.063, -4.65, 25.263]]}, "notes_on_the_results": {"warnings": ["The first layer's atoms have moved sideways against one another by 0.9 Å in rms, so that layer has turned or rearranged under the rest of the film, and the results are for that structure. In PET-MAD this placing takes 0.29 J/m² to part, against a median of 0.16 for all 16.", "Ga(010) is a costly face of α-Ga (1.32 J/m², against 0.75 for (100) by the same method), so it overstates how strongly gallium can hold."]}, "run_times": ["search of a film's placings with PET-MAD (200 atoms): 209 s on 16 vCPUs (Intel Xeon).", "r²SCAN+rVV10 relaxation of a slab, 5 runs (60 to 200 atoms): 137 to 928 s each on 16 vCPUs (AMD EPYC, Intel Xeon).", "r²SCAN+rVV10 levels of a slab (200 atoms): 101 s on 16 vCPUs (AMD EPYC)."]}